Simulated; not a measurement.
{"film": "Ni2Al3", "face": "Ni₂Al₃(10-11)", "precursor": "NiCl2", "co_reactants": ["AlH(CH3)2"], "about": "A calculated cycle of thermal atomic layer deposition (ALD), in growth on one face of the film itself, so it says nothing of nucleation on another material. Its values are calculated, and use a measurement only where they say so. The precursor and the process may never have been tried, and volatility wasn't calculated. * marks an adsorbed species, (g) a gas and (s) a solid. Formulas show which atoms are joined, and no multiple bonds.", "caveat": "In rev-vdW-DF2's tests of this slab with Cl, CO and an adatom, a finer k-mesh than the energies' moved an energy of adsorption by up to 0.01 eV (0.9%), a wider cell (where the site was the same) by 0.01 eV (0.9%), and more held layers by 0.04 eV (2.9%), where the percentages are of those energies' mean size.", "series": ["Thermal ALD on Ni₂Al₃(10-11) with AlH(CH3)2, in which the metal's precursor changes", "Thermal ALD on Ni₂Al₃(10-11) from NiCl2, in which the co-reactant changes", "Thermal ALD from NiCl2 and AlH(CH3)2, in which the film or its face changes"], "conditions": "NiCl2 at 10 Pa for 2 s, then AlH(CH3)2 at 100 Pa for 10 s, each followed by 5 s in vacuum. Single NiCl2 units are in equilibrium with larger molecules, which are taken to land as such units with no barrier. Single AlH(CH3)2 units are in equilibrium with larger molecules, which are taken to land as such units with no barrier.", "method": {"slab": "The slab was cut from the crystal at rev-vdW-DF2's lattice (a = 4.023, c = 4.895 Å), and is 8.5 Å thick, with its lowest 56% of atoms held and Al outermost. In rev-vdW-DF2 it had the lowest surface energy of 27 endings of 9 low-index faces that aren't polar, each in its smallest cell, at chemical potentials midway between those of the film's equilibria with its two neighbouring solids.", "dft": "Plane-wave PAW DFT in our DFT code. Each adsorbed fragment and each step was calculated alone on a slab about 11 to 14 Å wide. Learned potentials proposed poses and paths, and rev-vdW-DF2 gave the structures and the adsorbates' harmonic vibrations. r²SCAN+rVV10, optB88-vdW and RPBE are single points on those. optB88-vdW is close kin to rev-vdW-DF2, so their agreement shows little. RPBE has no dispersion, and can leave a molecule unbound on those structures, which acts as a false barrier to its landing, so its kinetics means little for bulky precursors.", "network": "The steps were listed by rule: the loss of each ligand, the scissions of small fragments, chosen transfers of H and of ligands, and the ways to volatile products. A step outside that list may be faster. A metal complex or silane that any of our cycles doses is taken only in the pose in which it lands, even where a step makes it on the face. Some have a form that is lower by 0.2 to about 2 eV, so such a step can be far too slow. No step here joins C* to C2*, which can matter. The co-reactant by itself runs on all this cycle's steps, which depend on the precursor's ligands, so its own deposit, and whether growth counts as self-limited, can differ greatly between cycles on one face.", "rates": "Harmonic transition-state theory, on the adsorbates' own modes less a saddle's lowest, with those under 50 cm⁻¹ raised to that, and ideal gases with their full entropy. There's no tunnelling, and equivalent paths count once. Diffusion and a molecule's landing in its adsorbed state are assumed to have no barrier. An atom joins or leaves a solid, with no barrier, as a bare adatom. On a flat face a lone one usually lies well above the solid, so the last ligand may leave more easily at a real step or island. A metal atom can also do so with one of the face's O, as at a kink, and in a further run with one halogen. Either can give etching, which may or may not be real. Where DFT's layers of a compound film's own elements, or of Al or Zn, gather into islands, atoms also pass straight between those and the solids, which can speed etching as well as growth, though a step's values are a lone adatom's. Other atoms first have to leave theirs.", "simulation": "Our own mean-field rate equations, with 15 sites a nm² and nothing fitted to measurements, ran from the clean face for up to 100 cycles. Residues can go on building up for thousands, so even a growth that isn't marked as still changing may later fall, or stop. By-products never return, one with a metal, Si or B but no C or H leaves no faster than its vapour pressure in that functional allows (where it isn't also a reactant, and the calculated solids and 100 Pa of O2 can make it up; RPBE's is often many powers of ten above the others', and can give false etching), and the face keeps its structure. In a cycle, residues stay on top and block the face, and a solid that their chemical potentials favour is only noted. The precursor was also run by itself, on the steps that all its cycles on this face share, and once more with its metal's carbides, nitrides, oxides and phosphides free to grow and one atomic layer of the film within reach. Any carbon of its own can also become graphite, with no barrier, in a third such run, and in no other. In those three its own O, and its N except on a nitride, are crowded as its other fragments are. No other solid has a surface of its own, so the model can miss the growth of an oxide that ends a real window. The cycles ended sooner only where they repeated exactly, or were very slow to integrate. Any others are marked as still changing if their deposit varied by over 5% plus 0.005 atoms a nm² in the last 30, unless they swing. A swing's mean can depend on the time steps. The metal and each calculated compound of the film's two elements can grow, with no barrier to nucleation or to mixing, though a bare metal atom reaches a compound only through its pure solid, and one atomic layer of the earlier film can react in each cycle, or in the whole of a reactant's run by itself. Many windows rest on that depth. Bare foreign adatoms that are under 1e-20 a site name no solid, unless the face also holds islands of them, or bare carbon chains.", "crowding": "A fragment's binding weakens as in DFT's layers of it, or of one with the same two or more atoms other than H, and steeply beyond the densest, which a small cell can make too sharp for a large ligand. Any other, and NH3, is raised by the layer's spreading pressure times its van der Waals footprint, and if it's volatile by at most its binding. Any attraction in DFT's layers is left out, unless single atoms gather into islands. A gas with a calculated vapour pressure counts as volatile above 1e-4 Pa, a sharp switch that can itself start or stop the growth. Only this cycle's own layers lend their curves, so another cycle on this face may crowd the same fragment differently. A molecule that may lie on top of the layer takes almost no room, so one that evaporates slowly can pile up past a layer. A metal complex's saddle is raised as its reactants are, and any other by the mean of its two sides. There are no hydrogen bonds between unlike species, so NH3 and H2O are hindered too much. In 5678 of our rev-vdW-DF2 calculations of a fragment or a saddle in a layer of another, made after this rule was chosen, the mean rise was 0.52 eV, and 0.80 eV by this rule, whose mean error was 0.50 eV (77% of the rises' mean size). 40% of those layers were of O, CO, Cl or F, and 75% on pure metals. A full layer can jam, since a step's products need their whole size in it, which can give a false lack of growth. Growth can be very sensitive to those sizes: making one residue 7% smaller cut one cycle's a hundredfold, and giving fragments that differ only in H their own sizes, in place of one, moved some onsets by over 200 K, in several functionals alike. The model also assumes that H crowds only H, that bare metal atoms crowd only each other, that a co-reactant's own O, N, halogen, Si, B, Al or Zn species crowd only each other (but for O beside a halide or oxide precursor), and that all the rest crowd each other. In DFT's layers those groups do crowd each other. The assumption stands in for a real layer's defects and for reactions on top of it, so the groups' amounts can add up to more than a real face holds. One further run has a single group."}, "checks_against_measurements": ["This model missed our pass mark against published processes (70% of each outcome right, and temperatures within 50 K, better than guessing their median and 75% in order). So did an earlier version, whose cases guided its changes. It ran at its own doses, on flat faces, and is fitted to no case, but wasn't built blind to any. Growth counted, self-limited or not, at any temperature that the paper tried, unless one foreign solid stayed favoured. The figures are rev-vdW-DF2's. Its new cases are too few for a pass. Of 6 processes that grew the metal, it grew it in 3, but all of those are just old cases with one more dose. In 6 that grew an oxide or a nitride, it grew no metal, but nothing else either. For 7 precursors, its temperatures of decomposition were a mean 219 K from the published ones (42% of the absolute temperature; +162 K with its sign), or 120 K (23%; +40 K) if their carbon can become graphite, against 85 K for guessing their median. Many of the published ones are only upper bounds, and one is disputed. On the old cases, which are no test of the changes, it grew the metal in 19 of the 24 that did (RPBE in 4, and rev-vdW-DF2 in 2 if every adsorbate crowds every other), and wrongly in 3 of the 11 that didn't. It was off by 78 K (16%; +58 K) in 18 lowest reported temperatures of growth, against 47 K for guessing, and by 267 K (50%; +255 K) in 8 of decomposition, or 126 K (24%; +37 K) with graphite, against 86 K. Temperatures outside 50 to 650 °C count as those ends, and without graphite 9 of the 15 precursors didn't decompose below 650 °C. Most of the processes that grew the metal burn the ligands of Ru, Rh or Ir, and none confirms the model's growth from a chloride, or of a silicide or an aluminide.", "The model also missed our pass mark on published processes for Co, Cu, Ni, Pt, W and four nitrides, with no silicide or aluminide among them. They were listed beforehand, but the model was then changed after runs on closely related cycles, and a few weren't calculated. In rev-vdW-DF2 it grew the metal in 13 of 15 that did (7 if every adsorbate crowds every other, and 4 in RPBE), though two of those were only a Cu precursor's own decomposition. The count stayed at 13 until more of nitrogen's steps were added, which made it 14, but that came after these results had been seen, so the gain is no test. It grew the metal in just 2 of 12 more that had been set aside as poorer tests. It grew a conducting nitride in 2 of 10 that did, and only from 450 °C. Of 28 that gave an oxide, another nitride or nothing, it wrongly grew the conductor in 11 (4 with that crowding), and nothing in 14. With O₂ or O₃ as the only co-reactant, all 12 processes of Co, Cu, Ni and W really gave oxides, but it gave the metal in 7. It was off by a mean 122 K (23% of the absolute temperature; +89 K with its sign) in 11 lowest reported temperatures of growth, most of all on the nitrides, against 79 K for guessing their median. In 11 temperatures of decomposition, many only bounds and none on Cu or Ni, it was off by 264 K (51%; +264 K), or 135 K (26%; +84 K) with graphite, against 66 K. Those figures count as 650 °C the 2 that didn't grow below that, and the 7 that didn't decompose (1 with graphite).", "Against the tabulated enthalpies of 26 whole reactions of 12 precursors (halides, carbonyls and RuO₄), for each molecule of precursor, the mean absolute error was 1.57 eV (47% of the mean size) in rev-vdW-DF2, 1.59 (47%) in r²SCAN+rVV10, 1.94 (57%) in optB88-vdW and 1.76 (52%) in RPBE. Every one was too far uphill in every method, so the methods' spread doesn't show this error. VASP repeated three of them in all but RPBE, and was a further 0.05 to 0.36 eV uphill (2% to 13% of the error). In rev-vdW-DF2, 93 differences between them of over 0.3 eV (5.1 on average) were 15% off, and 95% had the right sign. So rev-vdW-DF2 missed our pass mark (0.5 eV and 15%). For 3 that burn two precursors' ligands, the mean absolute error was 5.53 eV (8.9% of the mean size) in rev-vdW-DF2, 4.46 (7.1%) in r²SCAN+rVV10, 5.67 (9.1%) in optB88-vdW and 4.88 (7.8%) in RPBE. So rev-vdW-DF2 missed our pass mark (the same).", "Against 15 barriers of small molecules on Ru, Rh, Ir and NiAl, derived from measurements (three are those of functionals that match molecular beams, one of them RPBE), the mean absolute error was 0.41 eV (46% of the mean size) in rev-vdW-DF2, 0.50 (55%) in r²SCAN+rVV10, 0.35 (39%) in optB88-vdW and 0.16 (18%) in RPBE. On average rev-vdW-DF2 put the 7 from the gas 0.56 eV (77%) too low, the 5 splittings on the surface 0.29 eV (31%) too low and the 3 recombinations 0.28 eV (22%) too high. In rev-vdW-DF2, 29 differences between them of over 0.2 eV (0.87 on average) were 58% off, and 86% had the right sign. So rev-vdW-DF2 missed our pass mark (0.2 eV and 25%, with differences under 50% off and 85% right in sign). RPBE met it. Trends between faces are barely tested. No measured case had a halogen, a precursor or a large ligand, or was on Mo or a silicide.", "Against 9 binding energies of H, O and small molecules on Ru, Rh and Ir, derived from measurements, the mean absolute error was 0.33 eV (29% of the mean size) in rev-vdW-DF2, 0.49 (43%) in r²SCAN+rVV10, 0.33 (29%) in optB88-vdW and 0.29 (25%) in RPBE. In rev-vdW-DF2, all of them were too strong. RPBE's error is mostly that of NH₃ and two alkanes, which it binds too weakly or not at all. In rev-vdW-DF2, 7 differences between them of over 0.2 eV (0.61 on average) were 25% off, and 100% had the right sign. So rev-vdW-DF2 missed our pass mark (0.2 eV and 25%, with differences under 50% off and 85% right in sign). Trends between faces are barely tested. No measured case had a halogen, a precursor or a large ligand, or was on Mo or a compound."], "this_network": {"fragments": 47, "steps": {"with a saddle": 74, "with no saddle on their lowest proposed path": 1, "with an estimated top": 2, "dropped, since a fragment of theirs falls apart by itself": 1}, "layers": 11}, "how_steps_are_given": "Each functional's list is the reaction energy and the barrier (electronic, in eV), and log10 of the rate constant per second at 200, 300 and 400 °C. All are for the bare face, and count from reactants that lie apart, so crowding changes them. A rate is the constant times each reactant's coverage, and a landing's is for one site at its dose's pressure. The bonds and the prefactor are rev-vdW-DF2's, and the prefactor goes with the electronic barrier at 300 °C. The lists of fastest steps rank only scissions, chosen transfers and desorption, and not additions or most other reverse steps, which may be faster.", "cycle": {"simulation": "rev-vdW-DF2's at 50 °C", "outcome": "growth; the co-reactant by itself, from the clean face, goes on depositing its own metal", "its last cycle's balance for each Ni atom, to two figures, without traces but with side reactions, which an endless supply of gas can make huge": "0.71 [AlH(CH3)2]2(g) + 5.6 AlH(CH3)2(g) + 0.51 [NiCl2]2(g) → 0.43 Ni2Al3(s) + 0.14 NiAl3(s) + 3.5 Al(CH3)3(g) + 1.7 Al(CH3)2Cl(g) + 0.13 Al(CH3)Cl2(g) + 3.6 H2(g)", "route": "One closed route along that cycle's net flows, for one unit of Ni2Al3. Others run beside it, so its net reaction needn't be the balance.", "net": {"reaction": "13 AlH(CH3)2(g) + [NiCl2]2(g) → Ni2Al3(s) + 6 Al(CH3)3(g) + 4 Al(CH3)2Cl(g) + 13/2 H2(g)", "electronic energy, and free energy at 200, 300 and 400 °C with each gas at 1 bar, in eV": {"rev-vdW-DF2": [-15.55, -15.17, -15.16, -15.15], "r²SCAN+rVV10": [-15.65, -15.28, -15.27, -15.25], "optB88-vdW": [-15.02, -14.65, -14.63, -14.62], "RPBE": [-14.22, -13.84, -13.83, -13.81]}, "agreement": "The functionals agree on the sign at 300 °C, where they differ by up to 1.44 eV, or 10% of its mean size.", "by_other_methods": {"about": "Enthalpy at 298 K, partly from measurement. The gases and the solid's free atoms are in each method, in Gaussians, with rev-vdW-DF2's vibrations. The atoms condense by their elements' measured enthalpies of sublimation (CRC Handbook, 2000), and a compound forms from its elements in rev-vdW-DF2. It has no spin–orbit coupling, whose lowering of a heavy atom would put deposition further downhill. No rate or simulation uses it. Against the tabulated enthalpies of 12 reductions of gaseous halides and oxides by H₂, the mean absolute error was 0.46 eV (20% of the mean size) in ωB97M-V, 0.55 (23%) in ωB97M(2) and 0.35 (15%) in CCSD(T). So ωB97M-V missed our pass mark (0.5 eV and 15%). On the 26 reactions by which the slabs' methods were checked, the mean absolute error was 0.72 eV (21% of the mean size) in ωB97M-V, 0.85 (25%) in ωB97M(2) and 0.32 (9.4%) in CCSD(T). On the 3 that burn ligands, the mean absolute error was 1.68 eV (2.7% of the mean size) in ωB97M-V, 1.68 (2.7%) in ωB97M(2) and 0.32 (2.1%) in CCSD(T) (on the 1 that gave a value). No scored case had Rh or Ir. The double hybrid ωB97M(2) can break down on Ni and Co complexes: it gives 4.0 eV for Ni(CO)4 → Ni + 4 CO, over twice CCSD(T)'s 1.9. No scored case had Co.", "enthalpy_at_25_°C_eV": {"ωB97M-V": -14.49, "ωB97M(2)": -14.09}}}, "doses": [{"dose": "NiCl2", "sum": "[NiCl2]2(g) → 2 NiCl2*", "steps": [{"step": "[NiCl2]2(g) → 2 NiCl2*", "rev-vdW-DF2": [-9.94, 0.0, 3.5, 2.4, 1.1], "r²SCAN+rVV10": [0.0], "optB88-vdW": [-10.05, 0.0, 3.4, 2.2, 0.9], "RPBE": [-8.45, 0.0, 0.0, -1.1, -2.0]}]}, {"dose": "AlH(CH3)2", "sum": "13 AlH(CH3)2(g) + 2 NiCl2* → Ni2Al3(s) + 6 Al(CH3)3(g) + 4 Al(CH3)2Cl(g) + 13/2 H2(g)", "steps": [{"step": "AlH(CH3)2(g) → AlH(CH3)2*", "times": "13", "rev-vdW-DF2": [-1.83, 0.0, 3.7, 4.8, 4.9], "r²SCAN+rVV10": [-1.94, 0.0, 4.1, 4.8], "optB88-vdW": [-1.9, 0.0, 4.7, 4.9], "RPBE": [-1.33, 0.0, 4.6, 5.0, 4.9]}, {"step": "AlH(CH3)2* → AlH(CH3)* + CH3*", "times": "9", "rev-vdW-DF2": [-0.46, 0.18, 10.0, 10.4, 10.6], "r²SCAN+rVV10": [-0.53, 0.09, 11.1, 11.2, 11.3], "optB88-vdW": [-0.41, 0.27, 9.1, 10.0], "RPBE": [-0.5, 0.31, 8.7, 9.2], "bonds_at_the_saddle": "Al–C 2.40 Å", "log10_prefactor": 12.0}, {"step": "AlH(CH3)2* + NiCl2* → AlH(CH3)2Cl* + NiCl*", "times": "2", "rev-vdW-DF2": [-0.09, 0.33, 8.5, 9.2], "r²SCAN+rVV10": [-0.06, 0.34, 8.5, 9.1], "optB88-vdW": [-0.11, 0.35, 8.3, 9.0, 9.4], "RPBE": [-0.05, 0.57, 6.0, 7.1, 7.8], "bonds_at_the_saddle": "Ni–Cl 2.95 Å, Al–Cl 3.66 Å", "log10_prefactor": 12.1}, {"step": "AlH(CH3)* → Al(CH3)* + H*", "times": "9", "rev-vdW-DF2": [-0.14, 0.25, 10.6, 11.1, 11.4], "r²SCAN+rVV10": [-0.17, 0.27, 10.4, 10.9, 11.2], "optB88-vdW": [-0.17, 0.23, 10.8, 11.2, 11.5], "RPBE": [-0.13, 0.27, 10.4, 10.9, 11.2], "bonds_at_the_saddle": "Al–H 3.01 Å", "log10_prefactor": 13.3}, {"step": "Al(CH3)* → Al* + CH3*", "times": "3", "rev-vdW-DF2": [-0.22, 0.72, 4.6, 5.9, 6.8], "r²SCAN+rVV10": [-0.18, 0.81, 5.1, 6.1], "optB88-vdW": [-0.22, 0.76, 4.2, 5.5, 6.5], "RPBE": [-0.11, 0.93, 2.4, 4.0, 5.2], "bonds_at_the_saddle": "Al–C 2.46 Å", "log10_prefactor": 12.2}, {"step": "Al(CH3)* + CH3* → Al(CH3)2*", "times": "6", "rev-vdW-DF2": [0.64, 0.66, 5.2, 6.4, 7.3], "r²SCAN+rVV10": [0.61, 0.66, 5.1, 6.4, 7.2], "optB88-vdW": [0.7, 0.7, 4.7, 6.0, 6.9], "RPBE": [0.75, 0.76, 4.1, 5.5, 6.5], "bonds_at_the_saddle": "Al–C 2.41 Å", "log10_prefactor": 12.2}, {"step": "Al(CH3)2* + CH3* → Al(CH3)3*", "times": "6", "rev-vdW-DF2": [0.58, 0.58, 6.3, 7.4, 8.2], "r²SCAN+rVV10": [0.64, 0.66, 5.4, 6.6, 7.5], "optB88-vdW": [0.58, 0.58, 6.4, 7.5, 8.2], "RPBE": [0.65, 0.65, 5.6, 6.8, 7.6], "bonds_at_the_saddle": "Al–C 2.43 Å", "log10_prefactor": 12.5}, {"step": "Al(CH3)3* → Al(CH3)3(g)", "times": "6", "rev-vdW-DF2": [1.17, 1.17, 5.8, 7.8, 9.2], "r²SCAN+rVV10": [1.32, 1.32, 4.2, 6.5, 8.1], "optB88-vdW": [1.18, 1.18, 5.7, 7.8, 9.2], "RPBE": [0.38, 0.38, 13.0, 13.1, 13.1], "log10_prefactor": 18.1}, {"step": "NiCl* → Ni* + Cl*", "times": "2", "rev-vdW-DF2": [0.13, 0.33, 9.1, 9.7, 10.1], "r²SCAN+rVV10": [0.29, 0.45, 7.8, 8.6, 9.2], "optB88-vdW": [0.11, 0.31, 9.3, 9.8, 10.3], "RPBE": [0.12, 0.35, 8.9, 9.5, 10.0], "bonds_at_the_saddle": "Ni–Cl 3.02 Å", "log10_prefactor": 12.6}, {"step": "AlH(CH3)2* + Cl* → AlH(CH3)2Cl*", "times": "2", "rev-vdW-DF2": [0.17, 0.26, 9.2, 9.7, 10.0], "r²SCAN+rVV10": [0.11, 0.18, 10.0, 10.4, 10.6], "optB88-vdW": [0.15, 0.31, 8.7, 9.3, 9.7], "RPBE": [0.24, 0.42, 7.5, 8.3, 8.9], "bonds_at_the_saddle": "Al–Cl 3.28 Å", "log10_prefactor": 12.0}, {"step": "AlH(CH3)2Cl* → Al(CH3)2Cl* + H*", "times": "4", "rev-vdW-DF2": [-0.05, 0.38, 9.5, 10.1, 10.5], "r²SCAN+rVV10": [-0.04, 0.42, 9.0, 9.7, 10.2], "optB88-vdW": [-0.01, 0.44, 8.8, 9.5, 10.0], "RPBE": [0.02, 0.42, 9.0, 9.7, 10.2], "bonds_at_the_saddle": "Al–H 2.74 Å", "log10_prefactor": 13.4}, {"step": "Al(CH3)2Cl* → Al(CH3)2Cl(g)", "times": "4", "rev-vdW-DF2": [1.71, 1.71, 0.4, 3.4, 5.5], "r²SCAN+rVV10": [1.84, 1.84, -1.0, 2.3, 4.5], "optB88-vdW": [1.76, 1.76, -0.1, 3.0, 5.1], "RPBE": [0.93, 0.93, 8.6, 10.2, 11.3], "log10_prefactor": 18.4}, {"step": "2 H* → H2*", "times": "13/2", "rev-vdW-DF2": [0.8, 1.05, 2.4, 4.2, 5.6], "r²SCAN+rVV10": [0.92, 1.19, 0.9, 3.0, 4.5], "optB88-vdW": [0.87, 1.13, 1.5, 3.5, 5.0], "RPBE": [0.73, 1.05, 2.3, 4.2, 5.6], "bonds_at_the_saddle": "H–H 0.92 Å", "log10_prefactor": 13.4}, {"step": "H2* → H2(g)", "times": "13/2", "rev-vdW-DF2": [0.05, 0.05, 11.5, 11.4, 11.3], "r²SCAN+rVV10": [0.05, 0.05, 11.5, 11.4, 11.3], "optB88-vdW": [0.06, 0.06, 11.3, 11.3, 11.2], "RPBE": [-0.01, 0.0, 12.1, 11.9, 11.8], "log10_prefactor": 11.8}, {"step": "Ni* → Ni(s)", "times": "2", "reaction_energy_eV": {"rev-vdW-DF2": 0.06, "r²SCAN+rVV10": -0.2, "optB88-vdW": 0.13, "RPBE": 0.2}}, {"step": "1/3 Ni(s) + Al* → 1/3 NiAl3(s)", "times": "6", "reaction_energy_eV": {"rev-vdW-DF2": -0.47, "r²SCAN+rVV10": -0.54, "optB88-vdW": -0.41, "RPBE": -0.43}}, {"step": "2/3 NiAl3(s) → 1/3 Ni2Al3(s) + Al*", "times": "3", "reaction_energy_eV": {"rev-vdW-DF2": -0.01, "r²SCAN+rVV10": 0.03, "optB88-vdW": -0.1, "RPBE": -0.04}}]}]}, "competing_reactions": {"fastest_steps_of_each_reactant_and_ligand": {"NiCl2*": [{"step": "NiCl2* → NiCl* + Cl*", "rev-vdW-DF2": [-0.26, 0.12, 11.2, 11.5, 11.6], "r²SCAN+rVV10": [-0.16, 0.2, 10.4, 10.8, 11.0], "optB88-vdW": [-0.26, 0.1, 11.4, 11.6, 11.7], "RPBE": [-0.29, 0.12, 11.3, 11.5, 11.6], "bonds_at_the_saddle": "Ni–Cl 2.96 Å", "log10_prefactor": 12.5}, {"step": "Al(CH3)2* + NiCl2* → Al(CH3)2Cl* + NiCl*", "note": "Its top is the highest of several saddles.", "rev-vdW-DF2": [-0.18, 0.11, 10.7, 10.9, 11.0], "r²SCAN+rVV10": [-0.01, 0.22, 9.5, 9.9, 10.2], "optB88-vdW": [-0.24, 0.08, 11.0, 11.1, 11.2], "RPBE": [-0.15, 0.32, 8.5, 9.0, 9.5], "bonds_at_the_saddle": "Ni–Cl 3.22 Å, Al–Cl 2.40 Å", "log10_prefactor": 11.8}, {"step": "AlH(CH3)2* + NiCl2* → AlH(CH3)2Cl* + NiCl*", "values": "as above"}, {"step": "NiCl2* → NiCl2(g)", "rev-vdW-DF2": [5.51, 5.51, -41.1, -31.1, -24.0], "r²SCAN+rVV10": [5.36, 5.36, -39.6, -29.8, -22.9], "optB88-vdW": [5.55, 5.55, -41.6, -31.4, -24.3], "RPBE": [4.56, 4.56, -31.0, -22.7, -16.9], "log10_prefactor": 17.4}], "AlH(CH3)2*": [{"step": "AlH(CH3)2* → AlH(CH3)* + CH3*", "values": "as above"}, {"step": "AlH(CH3)2* + NiCl2* → AlH(CH3)2Cl* + NiCl*", "values": "as above"}, {"step": "AlH(CH3)2* → Al(CH3)2* + H*", "rev-vdW-DF2": [0.05, 0.56, 6.3, 7.3, 8.0], "r²SCAN+rVV10": [-0.09, 0.51, 6.9, 7.8, 8.4], "optB88-vdW": [0.12, 0.64, 5.6, 6.7, 7.5], "RPBE": [0.13, 0.67, 5.1, 6.4, 7.2], "bonds_at_the_saddle": "Al–H 2.76 Å", "log10_prefactor": 12.3}, {"step": "AlH(CH3)2* → AlH(CH3)2(g)", "rev-vdW-DF2": [1.83, 1.83, -1.6, 1.6, 3.8], "r²SCAN+rVV10": [1.94, 1.94, -2.9, 0.6, 3.0], "optB88-vdW": [1.9, 1.9, -2.4, 1.0, 3.3], "RPBE": [1.33, 1.33, 3.7, 5.9, 7.5], "log10_prefactor": 17.6}], "CH3*": [{"step": "CH3* → CH2* + H*", "rev-vdW-DF2": [-0.02, 1.44, -1.7, 0.7, 2.4], "r²SCAN+rVV10": [0.0, 1.56, -2.9, -0.3, 1.5], "optB88-vdW": [-0.07, 1.49, -2.2, 0.3, 2.1], "RPBE": [0.02, 1.5, -2.4, 0.2, 1.9], "bonds_at_the_saddle": "C–H 1.63 Å", "log10_prefactor": 13.4}, {"step": "CH3* → CH3(g)", "rev-vdW-DF2": [2.63, 2.63, -11.2, -6.5, -3.3], "r²SCAN+rVV10": [2.53, 2.53, -10.2, -5.7, -2.6], "optB88-vdW": [2.64, 2.64, -11.3, -6.7, -3.4], "RPBE": [2.27, 2.27, -7.3, -3.3, -0.6], "log10_prefactor": 16.6}]}, "the_precursor_alone": {"about": "One dose and purge of the precursor on the clean face at 400 °C, in rev-vdW-DF2's simulation.", "gases_given_off_less_taken_up_per_nm2": {"NiCl2(g)": -31, "Cl2(g)": 16, "AlCl3(g)": 5.8, "[NiCl2]2(g)": -0.11}, "left_on_each_nm2": {"Ni*": 12, "NiCl2*": 3.7, "AlCl3*": 1.8, "Cl*": 0.48}, "doubt": "For its gases to leave at 400 °C, the model's crowding has to weaken their binding: Cl2's by at least 3.7 eV. On a real face they may stay, or react in another way.", "one_of_its_routes": "NiCl2(g) → Ni(s) + Cl2(g)", "steps": [{"step": "NiCl2(g) → NiCl2*", "rev-vdW-DF2": [-5.51, 0.0, 3.4, 3.8, 3.8], "r²SCAN+rVV10": [-5.36, 0.0, 3.2, 3.8, 3.8], "optB88-vdW": [-5.55, 0.0, 3.5, 3.8, 3.8], "RPBE": [-4.56, 0.0, 3.9, 3.8, 3.8]}, {"step": "NiCl2* → NiCl* + Cl*", "values": "as above"}, {"step": "NiCl* → Ni* + Cl*", "values": "as above"}, {"step": "2 Cl* → Cl2(g)", "note": "No minimum was found for Cl2*, whose pieces stand for it.", "rev-vdW-DF2": [5.87, 5.87, -46.6, -35.9, -28.3], "r²SCAN+rVV10": [6.28, 6.28, -51.1, -39.5, -31.5], "optB88-vdW": [5.97, 5.97, -47.7, -36.8, -29.1], "RPBE": [5.38, 5.38, -41.5, -31.6, -24.7], "log10_prefactor": 15.7}, {"step": "Ni* → Ni(s)", "values": "as above"}]}, "by_thermodynamics": {"about": "Each reactant's most favourable overall reaction by itself or with the film, whatever its rate, among the calculated solids and this network's gases, by rev-vdW-DF2's free energy at 300 °C.", "NiCl2": {"reaction": "5/3 Ni2Al3(s) + NiCl2(g) → 2/3 AlCl3(s) + 13/3 NiAl(s)", "electronic energy, and free energy at 200, 300 and 400 °C with each gas at 1 bar, in eV": {"rev-vdW-DF2": [-4.76, -3.83, -3.65, -3.47], "r²SCAN+rVV10": [-4.65, -3.72, -3.53, -3.35], "optB88-vdW": [-4.7, -3.77, -3.58, -3.4], "RPBE": [-3.49, -2.56, -2.38, -2.2]}, "agreement": "The functionals agree on the sign at 300 °C, where they differ by up to 1.27 eV, or 39% of its mean size."}, "AlH(CH3)2": {"reaction": "AlH(CH3)2(g) → 1/4 Al4C3(s) + H2(g) + 5/4 CH4(g)", "electronic energy, and free energy at 200, 300 and 400 °C with each gas at 1 bar, in eV": {"rev-vdW-DF2": [-1.36, -1.75, -1.82, -1.89], "r²SCAN+rVV10": [-1.48, -1.88, -1.94, -2.01], "optB88-vdW": [-1.33, -1.72, -1.79, -1.85], "RPBE": [-0.99, -1.39, -1.45, -1.52]}, "agreement": "The functionals agree on the sign at 300 °C, where they differ by up to 0.49 eV, or 28% of its mean size."}}, "decomposition_in_the_gas": {"method": "Single points in Gaussian bases in our DFT code, on PBE0-D3(BJ) structures, for the single steps that a search with the learned potential OrbMol-v2 found likeliest. Saddles have transition-state theory's rates, and bonds that break without one a ceiling, from rejoining at every collision. The rates are for 10 Pa of the vapour in 100 Pa of N2, and are forward ones alone, so less is lost where the products rejoin. Surfaces, chains and routes of several steps aren't counted, and can be far faster. Against 5 measured rates of silanes' and aluminium alkyls' eliminations at high pressure, the rates were off by a mean factor of 18.1 in ωB97M-V, 19.8 in PBE0-D3(BJ) and 86.0 in r²SCAN-D4. As free-energy barriers, in ωB97M-V, 8 differences between them of over 0.2 eV (0.68 on average) were 29% off, and 100% had the right sign. So ωB97M-V missed our pass mark (tenfold, with differences under 50% off and 85% right in sign). No transition metal's rate was checked, nor the slowing at low pressure. These rates aren't in the simulation.", "NiCl2": {"fastest_at_400_°C": "NiCl2 → NiCl + Cl", "doubts": ["These are the rates of the route through single NiCl2 alone, and neither the vapour's rate nor a ceiling on it: at 300 °C it's mostly oligomers, which may decompose far faster by themselves."], "log10 of the calculated channels' forward rate per second at 200, 300 and 400 °C": {"ωB97M-V": [-29.8, -21.9, -16.8], "PBE0-D3(BJ)": [-31.4, -23.2, -17.9], "r²SCAN-D4": [-35.1, -26.2, -20.6], "ωB97M(2)": [-28.6, -20.9, -16.0], "CCSD(T)": [-32.5, -24.1, -18.7]}, "notes_on_the_results": {"doubts": ["The splitting of Ni2Cl4 isn't counted as decomposition. In ωB97M-V, under 0.1% of the formula units in 10 Pa are single NiCl2 at 100 °C, and 96.7% at 400 °C. The total lacks their reactions with each other, and the oligomers' own channels."]}}, "AlH(CH3)2": {"fastest_at_400_°C": "AlH(CH3)2 → AlH(CH3) + CH3", "log10 of a ceiling on the calculated channels' forward rate per second at 200, 300 and 400 °C": {"ωB97M-V": [-20.9, -14.0, -9.5], "PBE0-D3(BJ)": [-19.9, -12.5, -7.8], "r²SCAN-D4": [-18.8, -11.5, -6.9], "ωB97M(2)": [-21.1, -13.9, -9.3], "CCSD(T)": [-20.2, -13.2, -8.7]}, "notes_on_the_results": {"doubts": ["The splitting of Al2H2(CH3)4 or Al3H3(CH3)6 isn't counted as decomposition. In ωB97M-V, under 0.1% of the formula units in 10 Pa are single AlH(CH3)2 at 100 °C, and 99.9% at 400 °C. The total lacks their reactions with each other, and the oligomers' own channels."]}}}}, "simulated_growth": {"about": "Simulated every 25 °C. Growth is the metal's atoms a nm² in the last cycle, and counts from 0.15. It's unlimited, as in chemical vapour deposition, if it's over 30 or if a dose of the precursor by itself still deposits over a quarter as much after 200 to 1,900 s of it, on the shared steps, which lack any traps or routes that this cycle's add. That deposit may then still be changing, by tenfold or more. What one reactant deposits otherwise is named at about that share, and etching is a net loss of the metal. Such rates assume an endless supply of gas. Self-limited growth needn't be saturated, since the cycle may clear the residues that stop a reactant by itself. A window is where growth is self-limited, the metal's share of the deposit is within 9 at.% of the film's, the precursor doesn't go on depositing with its residues, and no foreign solid is named. One is named only if it's favoured at the end of every dose (in unlimited growth, of the precursor's), among the elements and the incomplete set of compounds, nearly all binary, that were calculated. The face also has to hold over one atom a nm² of each of its foreign elements, even if only in whole ligands, so a solid may be favoured within a window too. Of several, the one that gains most for each of its atoms is named, though another may be more stable. All four functionals put every checked deposition from a halide, a carbonyl or RuO4 too far uphill, by about half of its enthalpy's mean size, so a lack of growth, or etching, may be false even where they agree.", "doubt": "For this halide the functionals may err downhill. rev-vdW-DF2's enthalpy of NiCl2(g) → Ni(s) + Cl2(g) at 25 °C is 0.29 eV, 63% under CCSD(T)'s 0.78 (which uses the metal's measured sublimation), and optB88-vdW's is near it. So their growth, above all by the precursor alone, may be false or begin too cold. Any metal from the precursor by itself grows at this compound face's rates, though it would soon cover the face, so such growth may be false. AlCl leaves as fast as its vapour pressure in the model allows at 175 °C in optB88-vdW. That rate is an upper bound, and the pressure can be several powers of ten off, so any etching, onset or end of growth there is unsure. In rev-vdW-DF2 NiCl2's dose is over 10,000 times its vapour pressure at 50 to 275 °C, so it would probably just condense there. The model doesn't let it, so any growth there may be false. In rev-vdW-DF2 at 75 to 400 °C a dose converts or removes nearly all of the main solid in the one layer within reach, so with a deeper reach it might go on.", "rev-vdW-DF2": {"outcomes": {"50 °C": "growth; the co-reactant by itself, from the clean face, goes on depositing its own metal", "75 to 125 °C": "the cycles deposit an excess of the co-reactant's metal, off the film's composition; a dose converts or removes nearly all of the main solid within reach, so the amounts may depend on that assumed depth; the co-reactant by itself, from the clean face, goes on depositing its own metal", "150 to 300 °C": "the cycles deposit an excess of the co-reactant's metal, off the film's composition, with solid C favoured; a dose converts or removes nearly all of the main solid within reach, so the amounts may depend on that assumed depth; the co-reactant by itself, from the clean face, goes on depositing its own metal", "325 to 650 °C": "unlimited growth, off the film's composition, with solid C favoured; a dose converts or removes nearly all of the main solid within reach, so the amounts may depend on that assumed depth; the co-reactant by itself, from the clean face, goes on depositing its own metal"}, "°C": [100, 150, 200, 250, 300, 350, 400], "Ni in a cycle": [19, 20, 21, 22, 29, 41, 50], "Al in a cycle": [810, 14000, 98000, 480000, 1100000, 1900000, 2100000], "Ni from the precursor alone": [0, 0.0065, 0.22, 0.39, 0.94, 7.4, 15], "atoms from AlH(CH3)2 alone, in one dose after a long exposure of the clean face": [820, 5300, 32000, 250000, 980000, 1800000, 2100000]}, "r²SCAN+rVV10": {"outcomes": {"50 °C": "self-limited growth, off the film's composition", "100 °C": "growth, with solid Al4C3 favoured; the co-reactant by itself, from the clean face, goes on depositing its own metal", "125 to 150 °C": "the cycles deposit an excess of the co-reactant's metal, off the film's composition, with solid Al4C3 favoured; a dose converts or removes nearly all of the main solid within reach, so the amounts may depend on that assumed depth; the co-reactant by itself, from the clean face, goes on depositing its own metal", "175 to 225 °C": "the cycles deposit an excess of the co-reactant's metal, off the film's composition, with solid C favoured; a dose converts or removes nearly all of the main solid within reach, so the amounts may depend on that assumed depth; the co-reactant by itself, from the clean face, goes on depositing its own metal", "250 to 275 °C": "the cycles deposit an excess of the co-reactant's metal, off the film's composition, with solid Al4C3 favoured; a dose converts or removes nearly all of the main solid within reach, so the amounts may depend on that assumed depth; the co-reactant by itself, from the clean face, goes on depositing its own metal", "300 to 375 °C": "the cycles deposit an excess of the co-reactant's metal, off the film's composition, with solid C favoured; a dose converts or removes nearly all of the main solid within reach, so the amounts may depend on that assumed depth; the co-reactant by itself, from the clean face, goes on depositing its own metal", "400 to 650 °C": "unlimited growth, off the film's composition, with solid C favoured; a dose converts or removes nearly all of the main solid within reach, so the amounts may depend on that assumed depth; the co-reactant by itself, from the clean face, goes on depositing its own metal"}, "°C": [100, 150, 200, 250, 300, 350, 400], "Ni in a cycle": [6.4, 14, 13, 17, 20, 28, 31], "Al in a cycle": [370, 3700, 43000, 180000, 750000, 1900000], "Ni from the precursor alone": [0, 0, -0.029, -0.013, 0.01, 0, 0], "atoms from AlH(CH3)2 alone, in one dose after a long exposure of the clean face": [11, 370, 2800, 25000, 170000, 740000, 1900000], "still_changing_in_the_last_cycle": "175 °C"}, "optB88-vdW": {"outcomes": {"50 °C": "growth, off the film's composition; the co-reactant by itself, from the clean face, goes on depositing its own metal", "75 °C": "growth, with solid Al4C3 favoured; the co-reactant by itself, from the clean face, goes on depositing its own metal", "100 to 125 °C": "the cycles deposit an excess of the co-reactant's metal, off the film's composition, with solid Al4C3 favoured; a dose converts or removes nearly all of the main solid within reach, so the amounts may depend on that assumed depth; the co-reactant by itself, from the clean face, goes on depositing its own metal", "150 °C": "the cycles deposit an excess of the co-reactant's metal, off the film's composition; a dose converts or removes nearly all of the main solid within reach, so the amounts may depend on that assumed depth; the co-reactant by itself, from the clean face, goes on depositing its own metal", "175 °C": "the cycles deposit an excess of the co-reactant's metal, off the film's composition, with solid Al4C3 favoured; a dose converts or removes nearly all of the main solid within reach, so the amounts may depend on that assumed depth; the co-reactant by itself, from the clean face, goes on depositing its own metal", "200 °C": "the cycles deposit an excess of the co-reactant's metal, off the film's composition, with solid C favoured; a dose converts or removes nearly all of the main solid within reach, so the amounts may depend on that assumed depth; the co-reactant by itself, from the clean face, goes on depositing its own metal", "225 to 250 °C": "the cycles deposit an excess of the co-reactant's metal, off the film's composition, with solid Al4C3 favoured; a dose converts or removes nearly all of the main solid within reach, so the amounts may depend on that assumed depth; the co-reactant by itself, from the clean face, goes on depositing its own metal", "275 °C": "the cycles deposit an excess of the co-reactant's metal, off the film's composition, with solid C favoured; a dose converts or removes nearly all of the main solid within reach, so the amounts may depend on that assumed depth; the co-reactant by itself, from the clean face, goes on depositing its own metal", "300 to 650 °C": "unlimited growth, off the film's composition, with solid C favoured; a dose converts or removes nearly all of the main solid within reach, so the amounts may depend on that assumed depth; the co-reactant by itself, from the clean face, goes on depositing its own metal"}, "°C": [100, 150, 200, 250, 300, 350, 400], "Ni in a cycle": [16, 19, 19, 20, 33, 35, 35], "Al in a cycle": [130, 2700, 18000, 120000, 220000, 160000, 120000], "Ni from the precursor alone": [0, -0.028, 0.057, 0.1, 0.33, 2.3], "atoms from AlH(CH3)2 alone, in one dose after a long exposure of the clean face": [130, 1300, 2300, 1700, 22000, 58000, 120000]}, "RPBE": {"outcomes": {"50 °C": "growth, off the film's composition; the co-reactant by itself, from the clean face, goes on depositing its own metal", "75 to 150 °C": "the cycles deposit an excess of the co-reactant's metal, off the film's composition; a dose converts or removes nearly all of the main solid within reach, so the amounts may depend on that assumed depth; the co-reactant by itself, from the clean face, goes on depositing its own metal", "175 to 250 °C": "the cycles deposit an excess of the co-reactant's metal, off the film's composition, with solid Al4C3 favoured; a dose converts or removes nearly all of the main solid within reach, so the amounts may depend on that assumed depth; the co-reactant by itself, from the clean face, goes on depositing its own metal", "275 to 475 °C": "unlimited growth, off the film's composition, with solid C favoured; a dose converts or removes nearly all of the main solid within reach, so the amounts may depend on that assumed depth; the co-reactant by itself, from the clean face, goes on depositing its own metal", "500 to 650 °C": "the cycles deposit an excess of the co-reactant's metal, off the film's composition, with solid C favoured; a dose converts or removes nearly all of the main solid within reach, so the amounts may depend on that assumed depth; the co-reactant by itself, from the clean face, goes on depositing its own metal"}, "°C": [100, 150, 200, 250, 300, 350, 400], "Ni in a cycle": [17, 20, 20, 29, 32, 33, 32], "Al in a cycle": [1300, 11000, 49000, 110000, 88000, 19000, 13000], "Ni from the precursor alone": [-0.011, 0, 0, 0, 0, 0, 0], "atoms from AlH(CH3)2 alone, in one dose after a long exposure of the clean face": [1300, 11000, 2800, 5100, 3200, 4800, 8400]}, "rev-vdW-DF2, if every adsorbate crowds every other": {"50 °C": "no growth of Ni2Al3, with solid AlCl3 favoured", "75 °C": "no growth of Ni2Al3", "100 to 175 °C": "no growth of Ni2Al3; the co-reactant by itself, from the clean face, goes on depositing its own metal", "200 to 300 °C": "unlimited growth, off the film's composition, with solid NiCl2 favoured; the co-reactant by itself, from the clean face, goes on depositing its own metal", "325 to 375 °C": "unlimited growth, off the film's composition; the co-reactant by itself, from the clean face, goes on depositing its own metal", "400 to 500 °C": "unlimited growth, off the film's composition, with solid C favoured; a dose converts or removes nearly all of the main solid within reach, so the amounts may depend on that assumed depth; the co-reactant by itself, from the clean face, goes on depositing its own metal", "525 to 575 °C": "unlimited growth, off the film's composition; a dose converts or removes nearly all of the main solid within reach, so the amounts may depend on that assumed depth; the co-reactant by itself, from the clean face, goes on depositing its own metal", "600 to 650 °C": "unlimited growth, off the film's composition, with solid C favoured; a dose converts or removes nearly all of the main solid within reach, so the amounts may depend on that assumed depth; the co-reactant by itself, from the clean face, goes on depositing its own metal"}, "rev-vdW-DF2, if a metal atom can join or leave the film with one halogen, as at a kink": {"50 °C": "growth; a dose converts or removes nearly all of the main solid within reach, so the amounts may depend on that assumed depth; the co-reactant by itself, from the clean face, goes on depositing its own metal", "75 °C": "the cycles deposit an excess of the co-reactant's metal, off the film's composition, with solid Al4C3 favoured; a dose converts or removes nearly all of the main solid within reach, so the amounts may depend on that assumed depth; the co-reactant by itself, from the clean face, goes on depositing its own metal", "100 to 125 °C": "the cycles deposit an excess of the co-reactant's metal, off the film's composition; a dose converts or removes nearly all of the main solid within reach, so the amounts may depend on that assumed depth; the co-reactant by itself, from the clean face, goes on depositing its own metal", "150 to 275 °C": "the cycles deposit an excess of the co-reactant's metal, off the film's composition, with solid C favoured; a dose converts or removes nearly all of the main solid within reach, so the amounts may depend on that assumed depth; the co-reactant by itself, from the clean face, goes on depositing its own metal", "300 to 650 °C": "unlimited growth, off the film's composition, with solid C favoured; a dose converts or removes nearly all of the main solid within reach, so the amounts may depend on that assumed depth; the co-reactant by itself, from the clean face, goes on depositing its own metal"}}, "one_simulated_cycle": {"about": "Cycle 100 of rev-vdW-DF2's simulation at 50 °C, on each nm². Only the largest amounts are given.", "doses": [{"dose": "NiCl2", "gases_given_off_less_taken_up": {"[NiCl2]2(g)": -4.6, "H2(g)": 3.4, "Al(CH3)2Cl(g)": 3.1, "NiCl2(g)": 0.22, "[AlH(CH3)2]2(g)": 0.17, "Al(CH3)3(g)": 0.17, "Al(CH3)Cl2(g)": 0.053}, "left_after_its_purge": {"NiCl2*": 6.1, "H*": 2.9, "Al(CH3)*": 1.8, "AlH2(CH3)*": 1.2, "Al(CH3)Cl2*": 0.81, "AlH(CH3)*": 0.53}, "change_in_solids": {"Ni2Al3(s)": 1.6, "NiAl3(s)": -0.78, "Ni3Al4(s)": 0.14}}, {"dose": "AlH(CH3)2", "gases_given_off_less_taken_up": {"AlH(CH3)2(g)": -50, "Al(CH3)3(g)": 32, "H2(g)": 28, "Al(CH3)2Cl(g)": 12, "[AlH(CH3)2]2(g)": -6.5, "Al(CH3)Cl2(g)": 1.1, "[AlH(CH3)2]3(g)": -0.36}, "left_after_its_purge": {"CH3*": 4.9, "AlH2(CH3)*": 4.7, "Al*": 4.1, "H*": 3.2, "Al(CH3)*": 2.0, "AlH(CH3)*": 1.1}, "change_in_solids": {"Ni2Al3(s)": 2.2, "NiAl3(s)": 2.0, "Ni3Al4(s)": -0.12}}]}, "simulated_window_up_to_400_°C": {"rev-vdW-DF2": "none", "r²SCAN+rVV10": "75 °C", "optB88-vdW": "none", "RPBE": "none", "agreement": "The functionals disagree on whether there is one.", "rev-vdW-DF2, if every adsorbate crowds every other": "none", "rev-vdW-DF2, if a metal atom can join or leave the film with one halogen, as at a kink": "none", "solids_within_a_cycle": "At 50 °C rev-vdW-DF2 favours solid AlCl3 after NiCl2, by 0.46 eV an atom. The model keeps such atoms on top, for another dose to remove, so a real film may be less pure, or that solid.", "self-limited growth, without the window's other conditions": {"rev-vdW-DF2": "none", "r²SCAN+rVV10": "50 to 75 °C", "optB88-vdW": "none", "RPBE": "none"}}}